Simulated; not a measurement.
{"formula": "Li2UCl6", "space_group": "P-31m", "property": "band gap", "method": {"name": "HSE06, without phonons or spin–orbit coupling", "program": "dft", "known_error": "We have no test on such magnets, and in our tests on four magnetic dioxides of actinides HSE06 missed the measured gap by 0.3 eV on average."}, "notes": ["The least direct gap is taken within one spin.", "HSE06's band edges were sought on its k-mesh, at points where the ground state's bands lie at or near their edges, and where its own levels pointed to a narrower gap. So a place that symmetry doesn't fix is usually taken from those bands, and is only rough.", "Spin–orbit coupling, which is left out, splits a partly filled f shell, and may change this gap markedly.", "Coordinates of k are in the reciprocal axes of the conventional cell.", "The remaining notes are on the crystal's structure and ground state.", "The ground state's moments on uranium are the spins alone, without the orbital moments that spin–orbit coupling brings. The real moments on uranium, and their order, may be quite different, or they may vanish.", "r²SCAN+U can choose the wrong magnetic order, or give one to a crystal that really has none."], "caution": "The crystal's structure or ground state is in some doubt; see the notes after the results.", "structure": {"cell": {"a": 6.401, "c": 6.011}, "sites": [["Li", "2c", "1/3", "2/3", 0], ["U", "1b", 0, 0, 0.5], ["Cl", "6k", 0.3348, 0, 0.2421]], "relaxed_in": "r²SCAN+U (U = 1 eV on uranium)", "starting_structure": "a calculated one from the Materials Project"}, "values": {"band_gap_eV": 3.21, "gap_type": "indirect", "valence_top_at": "near k = (0.65, −0.33, 0.45)", "conduction_bottom_at": "near k = (0.5, −0.25, 0.25)", "least_direct_gap_eV": 3.24, "least_direct_gap_at": "near k = (0.62, −0.29, 0.33)", "band_gap_with_spin_orbit_eV": null, "sizes_of_the_largest_moments_within_atomic_spheres_μB": {"U": 1.88}}, "ground_state": {"method": "r²SCAN+U", "program": "dft", "energy_above_hull_meV_per_atom": 10, "band_gap_eV": 1.82, "band_gap_with_spin_orbit_eV": 1.49, "magnetic_order": "ferromagnetic", "kind_of_order_is_decided_in_this_method": false}, "notes_on_the_results": {"notes": ["At their nearest, the two edges' k-points lie 0.25 Å⁻¹ apart.", "Both edges belong to the majority spin.", "HSE06 with spin–orbit coupling isn't set up here for magnets. The change that the coupling makes in r²SCAN+U would leave a gap of 2.88 eV, but what it does to this partly filled shell there needn't hold in HSE06.", "The remaining notes are on the crystal's structure and ground state.", "The magnetic order is undecided, since the lowest states are too close to rank with confidence.", "The gap depends on the order: in r²SCAN+U and on the same k-points, another state, with opposed spins and no net moment, has a gap that is 0.09 eV wider."]}, "run_times": {"this_property": ["HSE06 single point with band energies, 2 runs (9 atoms, 4×4×4 k-mesh, bands at 3 k-points, spin-polarised): 89 s to 1.7 min each on 16 vCPUs (Intel Xeon).", "PBEsol+U single point, 2 runs (9 atoms, 12 k-points, spin-polarised): 5 to 6 s each on 4 vCPUs (Intel Xeon).", "PBEsol+U search for the lowest filling of the orbitals (9 atoms, 12 k-points, spin-polarised, light settings): 15 s on 4 vCPUs (Intel Xeon).", "Together these used 53 vCPU-minutes."]}}